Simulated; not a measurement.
{"formula": "Ba5Ta4O15", "space_group": "P-3m1", "property": "point defect", "of": {"defect": "La on Ba's site", "site": ["Ba", "2d", "1/3", "2/3", 0.2114]}, "method": {"name": "r²SCAN supercell at one k-point, searched from several starting structures in PBEsol, relaxed in VASP, given its energies by single points in our DFT code, corrected for its size, and set against HSE06's band edges", "program": "VASP 6.6.1 for the supercells' structures, with our DFT code for their energies, our DFT code for the band edges and the permittivity, and pydefect 0.10.1 for the correction", "known_error": "Twenty donors' levels were 0.15 eV from measured ones on average, but the seven deeper than 0.1 eV were 0.4 off and the worst 1.4; formation energies were 0.5 eV off for Schottky and Frenkel pairs, nearly all in halides, and a like calculation of neutral oxygen vacancies was 0.8 eV off. All those tests but the oxygen vacancies' had VASP's energies for the supercells, and not our DFT code's. The cells weren't relaxed again in our DFT code, which would usually change the energies only slightly."}, "notes": ["Only the nearest neighbours are listed, so longer bonds may be left out. In such a compound of Ta, HSE06's gap may be too wide as well as too narrow, and the levels' depths err with it. The edges' error also passes into the formation energies of charged states, and of those with a shallow or localised carrier.", "The remaining notes are on the crystal's structure and ground state.", "In a wide-gap oxide of Ti, V, Nb, Ta, Mo or W, the gap in r²SCAN is typically 0 to 15% below the measured edge of absorption, by our tests.", "With spin–orbit coupling a gap in r²SCAN is usually too narrow, so it needn't be nearer the real one than the gap without."], "caution": "Some of these results are doubtful; see the notes after them.", "values": {"host_band_gap_eV": 4.53, "stable_charges": [1, 0], "further_charges_may_be_stable": true, "transition_levels": [{"charges": "+1/0", "above_valence_band_eV": null, "below_conduction_band_eV": null}], "formation_energy_with_fermi_level_at_valence_band_top_eV": {"+1": -3.89, "0": null}, "formation_energy_with_fermi_level_in_mid_gap_eV": -1.63, "growth_for_these_energies": {"favours_the_defect": "most", "chemical_potentials_from_elements_at_0_K_eV": {"La": -2.51, "Ba": -1.95}, "in_equilibrium_with": ["elemental Ta", "solid La₃TaO₇ from the Materials Project", "solid LaTaO₄ from the Materials Project"]}}, "structure": {"cell": {"a": 5.8, "c": 11.85}, "sites": [["Ba", "1a", 0, 0, 0], ["Ba", "2d", "1/3", "2/3", 0.2114], ["Ba", "2d", "1/3", "2/3", 0.5681], ["Ta", "2c", 0, 0, 0.3137], ["Ta", "2d", "1/3", "2/3", 0.8962], ["O", "3e", 0.5, 0, 0], ["O", "6i", 0.1633, 0.8367, 0.3859], ["O", "6i", 0.1689, 0.8311, 0.8093]], "relaxed_in": "r²SCAN", "starting_structure": "a measured one from the Crystallography Open Database"}, "ground_state": {"method": "r²SCAN", "program": "our DFT code", "energy_above_hull_meV_per_atom": 0, "magnetic_order": "none"}, "notes_on_the_results": {"notes": ["Charges from +1 to −1 were calculated, in a supercell of 72 atoms whose images lie 10.0 Å apart. There, at one mean-value k-point, away from Γ, VASP relaxed ten defect structures with PBEsol, and then, with r²SCAN, the best at each charge that the defect held. A relaxation stops, often at its first step in the second functional, once it is predicted to gain under 4 meV more in the first or 8 meV in the second, and that gain is counted. One that runs out of steps may have up to 50 meV left. The size correction (after Kumagai and Oba) uses a static permittivity of 19 to 49 by axis. Of three sites it is on the one that is lowest at a charge of +1, by 0.40 and 0.53 eV in PBEsol. Its other charges were started only there, and on another site its levels may differ.", "Aligned by the mean electrostatic potential, HSE06's valence-band top lies 0.70 eV below r²SCAN's, and its conduction-band bottom 0.24 eV above r²SCAN's, whose gap is 3.58 eV with the supercell's settings. These values leave out spin–orbit coupling, which narrows the ground state's gap by 0.11 eV. Unless it is said below, a deep level stays put while those edges move, so its depth changes by that edge's shift.", "The formation energies and levels are from single points in our DFT code with r²SCAN, at the same k-point, on the structures that VASP relaxed: the perfect cell's and the defect's at a charge of +1. The elements' energies are our DFT code's too, as the chemical potentials are. The structures, the spins, the orbitals that decide which states count, the trapped electron's binding and the band masses are VASP's. So are r²SCAN's own gap and band edges above.", "The level (+1/0) isn't settled: at a charge of 0, the search for a trapped electron found only one that has at most a quarter of its orbital on any one atom, and whose depth this method can't give. Such a carrier can still be a small polaron that one atom shares with its neighbours. By r²SCAN or r²SCAN+rVV10, with the self-interaction taken out, most that we examined had over two thirds of their orbital on seven atoms. It isn't known whether the defect can turn negative.", "At a charge of +1, it has 12 O at 2.38 to 3.16 Å, where Ba had 12 O at 2.68 to 3.01 Å.", "Where La has a partly filled d or f shell, its levels are less sure, since r²SCAN misplaces such a shell. At a charge of −1 the extra electrons spread widely from each of the search's usual starting structures that settled in PBEsol, whose conduction band lies too low. So four distorted starting structures were relaxed again at a k-point where that band lies 0.18 eV higher. None gave a settled structure with those electrons localised in the gap. A DX centre isn't ruled out.", "These further numbers aren't settled. At a charge of 0 the search for a trapped electron found one that is bound by 0.33 eV, but only 20% of it lies on its leading atom. The distortion that traps the electron costs 0.44 eV, so that its light would peak at 3.76 eV.", "These numbers aren't settled, and are only for information. With the Fermi level at the valence-band top, the formation energy came out at 0.63 eV or less at a charge of 0. A bound isn't a run's energy, but that of the next charge with a weakly bound carrier added.", "O₂ is taken as no richer than at 1000 K and 1 bar, and all else is at 0 K. With the Fermi level less than 3.89 eV above the valence-band top its energy is below zero, so it would form until it had pushed the Fermi level back."]}, "run_times": {"this_property": ["Our DFT code, HSE06 single point with band energies (24 atoms, 36 k-points, bands at 1 k-point): 71 s on 16 vCPUs (AMD EPYC).", "Our DFT code, r²SCAN single point with band energies (24 atoms, 75 k-points, bands at 4 k-points): 15 s on 4 vCPUs (AMD EPYC).", "Our DFT code, r²SCAN DFPT Γ-point phonons, permittivity and Born charges with their ground state (24 atoms, 36 k-points, further k-points of its own for the field's response): 56 s on 16 vCPUs (AMD EPYC).", "pydefect, finite-size charge corrections, 17 runs: 1 to 4 s each on 4 vCPUs (AMD EPYC), summing to 41 s.", "Our DFT code, r²SCAN single point, 2 runs (72 atoms, 1 k-point): 20 s and 51 s (charged cell) on 4 vCPUs (Intel Xeon).", "Its runs, timed or not, include those on the perfect crystal, and any on an element, but not those behind its hull of competing phases."]}}